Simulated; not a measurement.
{"formula": "SbOF", "space_group": "Pbca", "property": "dielectric response", "method": {"name": "r²SCAN perturbation theory for the field, and r²SCAN+rVV10 finite displacements for the vibrations, at 0 K", "program": "dft", "known_error": "In our tests against measurements, in r²SCAN, electronic permittivities of main-group and closed-shell compounds were typically 4% too high (65 crystals), and static ones under 20 were 4% off (85, mostly measured at room temperature)."}, "notes": ["The indices and the reflectance, at normal incidence, hold well below the gap and above the vibrations, and the polarisability is by Clausius and Mossotti's relation. A single permittivity is a mean over directions, and the single index and the reflectance follow from the mean electronic permittivity. The principal indices are listed lowest first, and the birefringence is their spread.", "Tensors have x along a and y in the plane of a and b, and a Born tensor is that of the atom at its site's listed position, with a row for each direction of the field. An element's sites are numbered in the structure's order.", "The listed frequencies are harmonic, at Γ and transverse, with each degenerate set given once. Stability away from Γ wasn't calculated.", "The values leave out spin–orbit coupling.", "The remaining notes are on the crystal's structure and ground state.", "The gap in r²SCAN+rVV10 is typically 20 to 30% too narrow, by our tests."], "structure": {"cell": {"a": 5.447, "b": 12.181, "c": 11.657}, "sites": [["Sb", "8c", 0.1826, 0.2104, 0.1452], ["Sb", "8c", 0.2215, 0.5079, 0.3871], ["O", "8c", 0.0702, 0.0858, 0.0463], ["O", "8c", 0.1276, 0.6247, 0.2631], ["F", "8c", -0.0037, 0.6911, 0.0535], ["F", "8c", -0.0009, 0.091, 0.8031]], "relaxed_in": "r²SCAN+rVV10", "starting_structure": "a calculated one from the Materials Project"}, "values": {"static_permittivity": 13.5, "electronic_permittivity": 3.75, "ionic_permittivity": 9.77, "refractive_index": 1.94, "principal_refractive_indices": [1.879, 1.929, 2.0], "birefringence": 0.122, "reflectance_below_the_gap": 0.102, "electronic_polarisability_Å3_per_formula_unit": 5.52, "static_permittivity_tensor": [[10.6, 0, 0], [0, 10.1, 0], [0, 0, 19.8]], "electronic_permittivity_tensor": [[3.72, 0, 0], [0, 3.53, 0], [0, 0, 4.0]], "born_charges_e": [{"site": "Sb1", "mean": 3.77, "tensor": [[4.16, 0.18, 0.16], [0.4, 3.25, -0.45], [0.1, -0.42, 3.9]]}, {"site": "Sb2", "mean": 3.68, "tensor": [[3.31, 0.31, -0.26], [0.27, 3.49, -0.53], [-0.18, -0.97, 4.25]]}, {"site": "O1", "mean": -2.15, "tensor": [[-1.88, -0.71, 0.23], [-0.45, -2.08, -0.87], [0.68, -1.23, -2.48]]}, {"site": "O2", "mean": -2.4, "tensor": [[-2.32, -0.02, 0.96], [0.28, -2.02, 0.85], [0.53, 1.31, -2.84]]}, {"site": "F1", "mean": -1.55, "tensor": [[-1.99, -0.49, -0.69], [0.09, -1.11, 0.46], [-0.8, 0.08, -1.56]]}, {"site": "F2", "mean": -1.36, "tensor": [[-1.27, 0.41, -0.45], [0.7, -1.52, 0.43], [-0.59, 0.31, -1.27]]}], "infrared_active_frequencies_cm-1": [25, 45, 52, 72, 77, 77, 86, 86, 93, 111, 123, 124, 126, 135, 136, 154, 154, 166, 177, 178, 188, 196, 197, 197, 217, 221, 229, 268, 273, 277, 301, 301, 311, 332, 355, 363, 389, 392, 428, 474, 478, 488, 496, 522, 527, 600, 602, 605, 661, 680, 685], "permittivity_that_each_adds": [0.02, 0.12, 0.23, 1.9, 0.16, 0.64, 0.18, 0.03, 0.06, 0.0, 0.01, 0.09, 0.05, 0.04, 0.0, 0.26, 0.0, 0.2, 0.35, 0.0, 0.05, 0.87, 0.04, 0.61, 0.05, 0.12, 0.33, 0.09, 0.12, 0.03, 0.14, 0.18, 0.81, 0.13, 0.13, 0.27, 0.0, 0.0, 0.6, 0.18, 0.0, 0.23, 0.0, 0.27, 0.0, 0.1, 0.01, 0.0, 0.05, 0.03, 0.0], "other_optical_frequencies_cm-1": [41, 45, 55, 58, 61, 65, 66, 68, 73, 75, 75, 81, 82, 87, 90, 94, 110, 111, 113, 117, 117, 117, 122, 127, 128, 144, 146, 148, 150, 151, 154, 160, 161, 177, 178, 181, 181, 184, 186, 190, 198, 198, 200, 202, 205, 210, 221, 225, 226, 227, 234, 240, 254, 276, 279, 292, 295, 295, 298, 304, 345, 347, 362, 367, 371, 383, 401, 428, 453, 460, 481, 491, 492, 492, 498, 511, 529, 535, 542, 549, 609, 621, 624, 658, 682, 684, 698, 704, 706, 723], "highest_polar_longitudinal_frequency_cm-1": 697}, "ground_state": {"method": "r²SCAN+rVV10", "program": "dft", "energy_above_hull_meV_per_atom": 0, "magnetic_order": "none"}, "notes_on_the_results": {"notes": ["Light that passes straight through the layers has indices of 1.929 and 2.000, which differ by 0.071.", "For a field straight across the layers the static permittivity is 10.1. Of the 9.77 that the ions add to the mean permittivity, 1.90 comes from the vibration at 72 cm⁻¹ (kinetic energy 75% Sb, 14% F and 11% O), 0.87 from that at 196 cm⁻¹ (68% F and 27% Sb) and 0.81 from that at 311 cm⁻¹ (44% O, 32% Sb and 24% F). The lowest vibration that adds 0.1 or more is at 45 cm⁻¹ (79% Sb and 11% F), and adds 0.12. The polar vibrations' mean frequency, weighted by what each adds and taken over inverse squares, is 111 cm⁻¹. That leaves out those under 45 cm⁻¹, which together add only 0.02.", "The lowest optical vibration's kinetic energy is 75% Sb, 14% O and 11% F, and the highest one's 92% O.", "The structure's symmetry forbids piezoelectricity."]}, "run_times": {"this_property": ["r²SCAN+rVV10 finite-difference Γ-point phonons with their ground state (48 atoms, 12 k-points): 7.2 min on 16 vCPUs (Intel Xeon).", "r²SCAN DFPT permittivity and Born charges with their ground state (48 atoms, 12 k-points, further k-points of its own for the field's response): 2.7 min on 4 vCPUs (AMD EPYC 9R45).", "Together these used 2.1 vCPU-hours."]}}